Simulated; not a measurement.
{"what": "Modifying a surface, as before an etch: added S, on bare HfN(100)", "coverage": "6 S atoms in the cell, which is 7.4 per nm², or 3/4 for each (1×1) cell of the unreconstructed face", "series": "The coverage changes, through 1, 2, 4, 6, 8, 12 and 16 in the cell.", "method": "Plane-wave PAW DFT in our DFT code, with a smooth cutoff centred on 570 eV, a shifted 4×4 mesh, a dipole correction, and Gaussian smearing of 0.2 eV, extrapolated to zero. Slabs and gases were relaxed in r²SCAN+rVV10. RPBE and rev-vdW-DF2 are single points on the r²SCAN+rVV10 structures and lattice, and of those only rev-vdW-DF2 has dispersion. The cell keeps the untreated lattice, so a modified layer can be strained. Energies have no zero-point, thermal or spin–orbit terms, and none is a barrier. Each slab's energy had a search for lower electronic states, spin-polarised ones included. Each gas is the lowest of a few shapes, in each functional's own lowest spin, which needn't be the measured ground state.", "starting_surface": "Hf₃₂N₃₂, over 81.5 Å². The slab was cut from the bulk crystal, with 4 atomic layers. The lowest 2 are held at the bulk's places.", "search": "Basin hopping with short anneals, on the learned potentials PET-MAD-XS and PET-MAD-S (1.6), which have no spin, tried 6,434 structures, with the added atoms on the surface, in its bonds and beneath it. From the lowest, 200 more were tried on another learned potential. The lowest structures on like materials and with other added elements were also tried here, first on a learned potential. The surface's own atoms could move, but none was added or lost. A structure didn't count if a molecule had come off, if two like added atoms had bonded, if one lay among the held atoms, or if it stood over 6 Å above the starting top. DFT calculated 14 of them and relaxed 3, with PET-MAD-S choosing the optimiser's steps. DFT ranked them without spin, apart from the few that had a search for lower states, and then tried 13 of the others again with spin. The lowest in this cell needn't be the real surface's form, nor one that it can reach.", "known_errors": "This surface's values haven't been checked against measurements. On elemental metals, r²SCAN+rVV10 overbound 14 measured adatoms by a mean 12% of their bonds (0.41 eV), and RPBE erred by 5%. Against nine measured enthalpies of reactions among main-group gases, the bare electronic energies were off by a mean 2% (0.16 eV) in r²SCAN+rVV10, 8% in RPBE, 5% in rev-vdW-DF2 and 2% in HSE06. Against four of tungsten's fluorides, which also lack spin–orbit coupling, r²SCAN+rVV10 overbound by a mean 7% (0.9 eV). Removal energies haven't been checked against measurements, and aren't etch rates. They can jump by several eV between coverages, with how well the hole heals. Of about 1,600 whose remaining atoms another calculation also reached, a fifth were over 10% lower with the rest in its lowest known form. RPBE's removal energies can be far below the others'. In one test each on Si, TiN and HfO₂, relaxing the slabs in RPBE at its own volume raised them by 1, 5 and 19% (up to 0.65 eV), which closed under a fifth of that difference. A second search, twice as hard and from another seed, ended over 0.05 eV a cell above or below the first in 3 of 78 plain overlayers, and in 33 of 76 rebuilt layers. Those 33 differed by a median 3% of the mean reaction energy (0.04 eV), and four by over 10%. On the same structures and one k-point, VASP differed from our DFT code by a mean 0.7% in both 173 reaction energies (0.01 eV) and 100 removal energies (0.03 eV). Lower structures can still have been missed. A rebuilt layer's shift of levels depends on the structure that its search ended in, which all the methods share. In 76 such layers a second search moved it by a mean 22% (0.24 eV) in r²SCAN+rVV10, and by up to 2 eV, with a change of sign. It moved 78 plain overlayers' shifts by a mean 4%, and seven of those by 0.05 to 0.5 eV.", "doubts": ["Some of these results are doubtful; see the notes after them."], "lowest_structure_in_r²SCAN+rVV10": "Back bonds broken in the cell: 12. Added atoms that lie beneath a neighbour: 0. Atoms other than H, N, O, S and halogens that lie over 1.2 Å from the starting places that they best match: 4 Hf (up to 2.2 Å).", "reaction_energies_eV (negative is downhill)": [{"reaction": "1/2 S₂(g) → S(surface)", "mean_from_the_starting_surface": {"r²SCAN+rVV10": -3.1, "RPBE": -2.41, "rev-vdW-DF2": -2.68}, "methods_on_its_sign": "they agree", "mean_from_4_to_6_in_the_cell": {"r²SCAN+rVV10": -3.31, "RPBE": -2.57, "rev-vdW-DF2": -2.9}}, {"reaction": "S(g) → S(surface)", "mean_from_the_starting_surface": {"r²SCAN+rVV10": -5.52, "RPBE": -4.75, "rev-vdW-DF2": -5.14}, "methods_on_its_sign": "they agree"}, {"reaction": "H₂S(g) → S(surface) + H₂(g)", "mean_from_the_starting_surface": {"r²SCAN+rVV10": -2.28, "RPBE": -1.65, "rev-vdW-DF2": -1.91}, "methods_on_its_sign": "they agree"}], "taking_off_an_atom": {"about": "The energy to take one atom of the surface into the gas, alone or with ligands from within 5 Å. PET-MAD-S ranked up to 12 unlike atoms that have enough within that reach, mostly with only their own and the nearest others, and DFT relaxed what the easiest of those left behind. That had no further search, so each value is an upper bound on its reaction's energy in this cell. A lone atom was taken from a modified site. Bonds and moves are net changes, since a like atom can drop into the hole. Only these products were tried.", "from_this_surface": [{"leaves_as": "Hf(g)", "its_unpaired_electrons_in_r²SCAN+rVV10": 2, "energy_eV": {"r²SCAN+rVV10": 11.13, "RPBE": 9.45, "rev-vdW-DF2": 10.73}, "methods_on_the_sign": "they agree", "bonds_cut": {"Hf–N": 2, "Hf–S": 2}, "net_bonds_gained_by_the_rest": {"S–S": 1}, "atoms_tried": 4, "largest_move_of_the_rest_Å": 0.76, "doubts": ["Some of these results are doubtful; see the notes after them."], "notes_on_the_results": {"doubts": ["It's magnetic in r²SCAN+rVV10 (1.0 μB over all atoms) but hardly or not at all in RPBE, so that may be r²SCAN's known excess of magnetism."]}}], "from_the_starting_surface": [{"leaves_as": "Hf(g)", "its_unpaired_electrons_in_r²SCAN+rVV10": 2, "energy_eV": {"r²SCAN+rVV10": 8.68, "RPBE": 7.59, "rev-vdW-DF2": 8.72}, "methods_on_the_sign": "they agree", "bonds_cut": {"Hf–N": 5}, "atoms_tried": 1, "largest_move_of_the_rest_Å": 0.16}]}, "the_modified_layer": {"about": "All in r²SCAN+rVV10, as means over each group. For the surface's own atoms, two numbers are the values before and after the modification. Bonds are judged by distance. A back bond joins two of the starting surface's atoms, other than H and terminal groups, and counts as broken once it's 25% longer or another atom has gone into it. ICOHP (more negative for a stronger covalent bond, and not a bond energy) and the bond order ICOBI come from our DFT code's own, still provisional projection, and compare only between bonds of the same elements. Bader's charges are left out where their basins are in doubt. Löwdin's depend on the projection, and show only trends.", "added_atoms": [{"atoms": "4 S, bonded to 3 Hf", "height_over_those_Å": 1.49, "Bader_charge_e": -1.1, "Löwdin_charge_e": -0.36, "S–Hf": {"length_Å": 2.556, "ICOHP_eV": -3.84, "ICOBI": 0.67}}, {"atoms": "2 S, bonded to 2 Hf", "height_over_those_Å": 1.69, "Bader_charge_e": -0.98, "Löwdin_charge_e": -0.21, "S–Hf": {"length_Å": 2.349, "ICOHP_eV": -5.81, "ICOBI": 1.1}}], "lowest_and_highest_added_atom_over_the_starting_top_Å": [2.3, 2.63], "mean_distance_to_the_nearest_like_added_atom_Å": {"S": 3.27}, "the_surface's_atoms": [{"atoms": "4 Hf, bonded to 1 S of the added atoms", "rise_Å": 0.3, "Bader_charge_e": [2.04, 2.38], "change_of_Löwdin_charge_e": 0.26, "back_bonds_an_atom": {"before": 5.0, "kept": 5.0}, "kept_back_bonds": {"to": "N", "length_Å": [2.238, 2.234], "ICOHP_eV": [-4.08, -4.08], "ICOBI": [0.585, 0.559]}}, {"atoms": "1 Hf, bonded to 2 S of the added atoms", "rise_Å": 1.04, "Bader_charge_e": [2.04, 2.17], "change_of_Löwdin_charge_e": 0.06, "back_bonds_an_atom": {"before": 5.0, "kept": 2.0, "broken": 3.0}, "kept_back_bonds": {"to": "N", "length_Å": [2.263, 2.082], "ICOHP_eV": [-3.99, -5.91], "ICOBI": [0.563, 0.844]}}, {"atoms": "2 Hf, bonded to 3 S of the added atoms", "rise_Å": 1.18, "Bader_charge_e": [2.04, 2.19], "change_of_Löwdin_charge_e": 0.03, "back_bonds_an_atom": {"before": 5.0, "kept": 2.0, "broken": 3.0}, "kept_back_bonds": {"to": "N", "length_Å": [2.262, 2.117], "ICOHP_eV": [-3.99, -5.36], "ICOBI": [0.564, 0.747]}}, {"atoms": "1 Hf, bonded to 4 S of the added atoms", "rise_Å": 1.45, "Bader_charge_e": [2.04, 2.22], "change_of_Löwdin_charge_e": 0.06, "back_bonds_an_atom": {"before": 5.0, "kept": 2.0, "broken": 3.0}, "kept_back_bonds": {"to": "N", "length_Å": [2.263, 2.192], "ICOHP_eV": [-3.99, -4.54], "ICOBI": [0.564, 0.65]}}], "broken_back_bonds_in_the_cell": 12, "the_cell's_net_and_summed_absolute_moments_μB": {"after": [1.34, 1.2], "note": "1.2 of that last sum lies on the held atoms at the slab's back, and not in the modified layer."}}, "levels_eV": {"work_function_before_and_after": {"r²SCAN+rVV10": [2.45, 5.12], "RPBE": [2.22, 4.95], "rev-vdW-DF2": [2.84, 5.26]}, "its_change": {"r²SCAN+rVV10": 2.67, "RPBE": 2.74, "rev-vdW-DF2": 2.43}}, "other_structures": {"others_that_r²SCAN+rVV10_relaxed_to_within_0.01_to_0.2_eV_a_cell": 1}, "structure": {"about": "Relaxed in r²SCAN+rVV10, in Cartesian Å, and without its 32 deepest atoms.", "cell": [[9.03, 0.0, 0.0], [0.0, 9.03, 0.0], [0.0, 0.0, 26.0]], "added": ["S 4.52 0.01 11.48", "S 6.76 2.25 11.48", "S 1.13 8.00 11.15", "S 1.13 3.29 11.15", "S 7.80 5.65 11.15", "S 3.48 5.64 11.14"], "others": ["Hf 1.13 5.64 10.13", "Hf 3.33 7.85 9.86", "Hf 7.95 3.44 9.86", "Hf 5.64 1.13 9.72", "Hf 0.13 8.90 8.98", "Hf 6.90 6.64 8.98", "Hf 2.13 2.39 8.98", "Hf 4.39 4.65 8.98", "N 6.95 8.85 8.77", "N 4.33 2.44 8.77", "N 2.25 0.18 8.66", "N 0.01 2.07 8.66", "N 4.70 6.77 8.66", "N 6.59 4.52 8.66", "N 0.00 6.77 8.62", "N 2.25 4.52 8.62", "Hf 6.77 0.01 6.62", "Hf 4.52 2.25 6.62", "N 2.24 2.29 6.60", "N 4.49 4.54 6.60", "N 6.80 6.75 6.60", "N 0.02 9.00 6.60", "Hf 8.99 2.26 6.58", "Hf 4.51 6.82 6.58", "Hf 6.77 4.47 6.58", "Hf 2.30 9.03 6.58", "Hf 0.03 6.74 6.56", "Hf 2.22 4.55 6.56", "N 6.75 2.24 6.50", "N 4.54 0.02 6.50", "N 9.01 4.49 6.46", "N 2.28 6.79 6.46"]}, "notes_on_the_results": {"doubts": ["It's magnetic in r²SCAN+rVV10 (1.2 μB over all atoms) but hardly or not at all in RPBE, so that may be r²SCAN's known excess of magnetism."]}, "run_times": ["r²SCAN+rVV10 relaxation of the starting surface in our DFT code, with other functionals' single points (64 atoms): 7,246 s on 16 vCPUs (Intel Xeon).", "r²SCAN+rVV10 relaxations of a gas in our DFT code, with other functionals' single points, 5 runs (1 to 3 atoms): 29 to 1,340 s each on 8 vCPUs (AMD EPYC, Intel Xeon).", "relaxations with the treatment undone, on the learned potential PET-MAD-S (1.6): 20 s on 32 vCPUs (AMD EPYC 9755).", "r²SCAN+rVV10 relaxations of the surfaces that products leave behind, in our DFT code, with other functionals' single points, 2 runs (63 to 69 atoms): 1,274 to 3,720 s each on 32 vCPUs (AMD EPYC, AMD EPYC 9755).", "basin hopping on the learned potentials PET-MAD-XS and PET-MAD-S (1.6), 2 runs (70 atoms): 573 to 608 s each on 16 vCPUs (Intel Xeon).", "random changes to structures, with no calculation: 8 s on 4 vCPUs (Intel Xeon).", "relaxations with a learned potential, and not DFT, 2 runs (70 atoms): 1 to 23 s each on one shared H100.", "r²SCAN+rVV10 relaxations of a coverage's candidates in our DFT code, with other functionals' single points, 2 runs (70 atoms): 4,127 to 7,901 s each on 32 vCPUs (AMD EPYC 9755, Intel Xeon 6975P-C)."]}